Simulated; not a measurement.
{"formula": "LaOCl", "space_group": "P4/nmm", "property": "relaxed structure and ground state", "method": {"name": "PBE+D3", "program": "dft", "in_general": "The crystal is relaxed with density functional theory in a plane-wave PAW code, using PBE+D3, with spin. That is PBE, a GGA functional, with the D3(BJ) correction for dispersion forces. DFT starts from a learned potential's guess (PET-MAD or PET-OMat) where that lies near the starting structure, and from the starting structure too where the guess goes far. A few collinear magnetic orders are tried wherever a moment survives, and the relaxation keeps the starting symmetry unless such an order lowers it. All this is at 0 K, for perfectly ordered crystals, without zero-point energy, spin–orbit coupling or a Hubbard U."}, "structure": {"origin_choice": 2, "cell": {"a": 4.1, "c": 6.882}, "sites": [["La", "2c", 0.25, 0.25, 0.1764], ["O", "2a", 0.75, 0.25, 0], ["Cl", "2c", 0.25, 0.25, 0.6293]], "relaxed_in": "PBE+D3", "starting_structure": "a measured one from the Crystallography Open Database", "before_relaxation": {"space_group": "P4/nmm", "origin_choice": 2, "cell": {"a": 4.12, "c": 6.883}, "sites": [["La", "2c", 0.25, 0.25, 0.1756], ["O", "2a", 0.75, 0.25, 0], ["Cl", "2c", 0.25, 0.25, 0.6299]]}}, "values": {"volume_Å3_per_atom": 19.29, "density_g_per_cm3": 5.46, "formation_energy_eV_per_atom": -3.295, "band_gap_eV": 4.02, "least_direct_gap_eV": 4.02, "magnetic_order": "none"}, "measured": ["Measured at 293 K: a = 4.120 Å and c = 6.883 Å (Maslen et al., Acta Crystallographica B, 1996; COD 2101549). The relaxed volume is 1.0% smaller. In the measured cell, the relaxed fractional coordinates put every atom within 0.01 Å of its measured place."], "notes_on_the_results": {"notes": ["Relaxed LaOCl: space group P4/nmm, 6 atoms in the primitive cell, 19.29 Å³ per atom, 5.46 g/cm³", "Neighbours: La has 4 O at 2.38 Å and 5 Cl (1 at 3.12 and 4 at 3.19 Å) [1 more Cl at 3.77 Å]. O has 4 La at 2.38 Å. Cl has 5 La (1 at 3.12 and 4 at 3.19 Å). The shortest La–La distance is 3.78 Å.", "Formation energy: −3.295 eV per atom, from double hcp La (space group P6_3/mmc), O₂ molecules and Cl₂ molecules.", "Magnetism: no moments survive from a start with parallel spins.", "Band gap (PBE+D3): 4.02 eV, direct, at Γ."]}, "run_times": {"this_calculation": ["PBE+D3 single point, 2 runs (6 atoms): 3 s (72 k-points, spin-polarised) and 4 s (384 k-points) on 4 vCPUs (AMD EPYC).", "PBE+D3 relaxation (6 atoms, 72 k-points, 6 steps): 4 s on 4 vCPUs (AMD EPYC).", "PBE+D3 single point with band energies, 2 runs (6 atoms, 72 k-points): 3 s (bands at 12 k-points) and 4 s (bands at 70 k-points) on 4 vCPUs (AMD EPYC).", "s-dftd3, D3 dispersion energies at several volumes (6 atoms): 1 s on 4 vCPUs (AMD EPYC).", "Together these used 76 vCPU-seconds."]}}